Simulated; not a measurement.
{"formula": "Sr2CaIrO6", "space_group": "P2_1/c", "property": "phonon spectrum", "method": {"name": "harmonic phonons by finite displacements in r²SCAN", "program": "The DFT code for the forces and phonopy 4.13 for the interpolation, with our own scripts for the force constants and sums", "known_error": "In our tests of r²SCAN on magnetic insulators, mostly with a U, the highest optical frequency at Γ, without any longitudinal shift, was typically 1% from the measured one and at worst 35% (17 crystals), and the entropy, which lacks the spins' part, up to 22% too low (4)."}, "notes": ["The force constants are from frozen waves at 8 distinct wavevectors, on a superlattice that is at least 11 Å across.", "The LO–TO splitting is from Born charges and ε∞ found by perturbation theory with PBEsol+U, on the crystal as relaxed in PBEsol+U, with a U of 2.5 eV on Ir, so the longitudinal modes and the highest frequency are less sure than the rest.", "The sums over the modes are given whether or not the crystal survives to each temperature, and leave out anharmonicity, thermal expansion and the spins' part.", "An instability between the calculated wavevectors could be missed, as could a weak one to a uniform strain.", "The Debye temperature is that of a Debye spectrum with the same mean frequency, and can lie far from the usual one, which rests on the sound waves.", "The dispersion's lines are in the reciprocal axes of the conventional cell, and run from Γ up to the wave that doubles the primitive cell. A point with * is interpolated, which is least sure for the lowest branches, and can make a real mode imaginary. At ζ = 0 the longitudinal modes have their shift for that direction.", "Wavevectors q are in the reciprocal axes of the conventional cell.", "The values leave out spin–orbit coupling.", "The remaining notes are on the crystal's structure and ground state.", "The magnetic orders were compared without spin–orbit coupling, which is strong on Ir, and can change which is lowest.", "r²SCAN can choose the wrong magnetic order, or give one to a crystal that really has none."], "caution": "The crystal's structure or ground state is in some doubt; see the notes after the results.", "structure": {"cell": {"a": 5.751, "b": 5.856, "c": 9.968, "beta": 124.9}, "sites": [["Sr", "4e", 0.2596, 0.0437, 0.7498], ["Ca", "2a", 0, 0, 0], ["Ir", "2d", 0.5, 0, 0.5], ["O", "4e", 0.1931, 0.0231, 0.2717], ["O", "4e", 0.2702, 0.69, 0.0391], ["O", "4e", 0.3585, 0.2312, 0.0445]], "relaxed_in": "r²SCAN", "starting_structure": "a calculated one from the Materials Project"}, "values": {"has_imaginary_modes": false, "highest_frequency_cm-1": 751, "optical_frequencies_at_gamma_cm-1": [80, 99, 100, 105, 106, 113, 114, 120, 125, 128, 131, 135, 145, 147, 148, 153, 168, 171, 200, 234, 240, 242, 251, 257, 258, 268, 269, 277, 284, 290, 295, 322, 338, 344, 351, 357, 367, 371, 388, 391, 396, 397, 402, 425, 430, 564, 570, 579, 580, 581, 595, 598, 599, 625, 670, 720, 751], "frequencies_at_zone_boundary_cm-1": {"q = (0, 0, 1/2)": [56, 56, 60, 60, 98, 98, 108, 108, 111, 111, 124, 124, 130, 130, 142, 142, 155, 155, 168, 168, 181, 181, 222, 222, 251, 251, 260, 260, 278, 278, 284, 284, 296, 296, 327, 327, 347, 347, 366, 366, 390, 390, 398, 398, 412, 412, 420, 420, 567, 567, 582, 582, 590, 590, 599, 599, 695, 695, 739, 739], "q = (1/2, 0, 0)": [66, 76, 76, 85, 86, 90, 96, 100, 106, 107, 107, 124, 136, 142, 147, 152, 153, 153, 157, 162, 170, 189, 219, 232, 248, 252, 269, 271, 274, 277, 291, 296, 298, 304, 313, 324, 353, 362, 367, 368, 369, 373, 385, 396, 421, 428, 433, 434, 571, 575, 576, 583, 591, 593, 593, 596, 722, 723, 729, 734], "q = (1/2, 1/2, 1/2)": [66, 66, 85, 85, 87, 87, 99, 99, 108, 108, 118, 118, 124, 124, 128, 128, 132, 132, 175, 175, 199, 199, 239, 239, 245, 245, 247, 247, 264, 264, 298, 298, 309, 309, 334, 334, 351, 351, 373, 373, 377, 377, 389, 389, 427, 427, 431, 431, 580, 580, 589, 589, 600, 600, 621, 621, 666, 666, 731, 731], "q = (0, 1/2, 1/2)": [70, 70, 79, 79, 89, 89, 94, 94, 111, 111, 113, 113, 143, 143, 152, 152, 158, 158, 159, 159, 189, 189, 219, 219, 260, 260, 268, 268, 273, 273, 286, 286, 304, 304, 325, 325, 356, 356, 374, 374, 374, 374, 390, 390, 417, 417, 428, 428, 579, 579, 584, 584, 589, 589, 591, 591, 724, 724, 730, 730], "q = (1/2, 1/2, 0)": [74, 74, 79, 79, 89, 89, 96, 96, 104, 104, 109, 109, 128, 128, 133, 133, 150, 150, 172, 172, 192, 192, 235, 235, 246, 246, 254, 254, 266, 266, 303, 303, 316, 316, 330, 330, 349, 349, 365, 365, 379, 379, 386, 386, 426, 426, 432, 432, 581, 581, 587, 587, 600, 600, 612, 612, 690, 690, 729, 729], "q = (1/2, 0, 1/2)": [75, 75, 80, 80, 90, 90, 99, 99, 106, 106, 117, 117, 133, 133, 142, 142, 153, 153, 158, 158, 182, 182, 226, 226, 247, 247, 271, 271, 282, 282, 289, 289, 291, 291, 325, 325, 361, 361, 365, 365, 370, 370, 392, 392, 427, 427, 431, 431, 574, 574, 580, 580, 590, 590, 606, 606, 706, 706, 734, 734], "q = (0, 1/2, 0)": [76, 76, 82, 82, 90, 90, 96, 96, 104, 104, 120, 120, 122, 122, 150, 150, 152, 152, 166, 166, 192, 192, 225, 225, 256, 256, 262, 262, 275, 275, 281, 281, 315, 315, 326, 326, 348, 348, 370, 370, 386, 386, 388, 388, 414, 414, 429, 429, 574, 574, 586, 586, 589, 589, 607, 607, 706, 706, 733, 733]}, "dispersion_cm-1": {"(ζ, 0, 0)": {"ζ = 0": [0, 0, 0, 80, 99, 100, 105, 106, 114, 116, 120, 125, 128, 135, 136, 147, 148, 153, 156, 168, 171, 200, 234, 240, 242, 251, 257, 260, 268, 277, 284, 287, 294, 297, 322, 338, 344, 351, 361, 371, 384, 391, 395, 397, 402, 411, 425, 430, 564, 570, 579, 580, 581, 598, 599, 625, 670, 686, 720, 751], "ζ = 1/4*": [44, 56, 80, 82, 89, 94, 99, 102, 108, 110, 117, 128, 131, 138, 139, 145, 146, 150, 158, 162, 179, 183, 233, 234, 241, 251, 265, 268, 272, 282, 287, 292, 296, 302, 321, 330, 350, 351, 358, 367, 380, 383, 391, 396, 412, 421, 429, 430, 568, 571, 578, 578, 586, 594, 601, 607, 698, 703, 727, 746], "ζ = 1/2": [66, 76, 76, 85, 86, 90, 96, 100, 106, 107, 107, 124, 136, 142, 147, 152, 153, 153, 157, 162, 170, 189, 219, 232, 248, 252, 269, 271, 274, 277, 291, 296, 298, 304, 313, 324, 353, 362, 367, 368, 369, 373, 385, 396, 421, 428, 433, 434, 571, 575, 576, 583, 591, 593, 593, 596, 722, 723, 729, 734]}, "(0, ζ, 0)": {"ζ = 0": [0, 0, 0, 80, 99, 100, 106, 106, 113, 114, 120, 125, 129, 131, 135, 145, 147, 153, 162, 168, 171, 200, 240, 241, 242, 251, 258, 259, 269, 273, 279, 288, 290, 295, 323, 338, 351, 357, 367, 371, 383, 388, 395, 397, 400, 402, 425, 431, 564, 570, 579, 580, 595, 597, 599, 625, 670, 679, 720, 751], "ζ = 1/4*": [43, 48, 69, 85, 96, 99, 100, 104, 111, 113, 118, 121, 121, 130, 136, 145, 150, 152, 160, 170, 178, 198, 230, 234, 249, 255, 258, 260, 273, 273, 286, 287, 296, 311, 322, 330, 351, 354, 366, 378, 380, 382, 394, 397, 404, 406, 429, 430, 569, 569, 581, 586, 593, 594, 600, 618, 688, 690, 722, 748], "ζ = 1/2": [76, 76, 82, 82, 90, 90, 96, 96, 104, 104, 120, 120, 122, 122, 150, 150, 152, 152, 166, 166, 192, 192, 225, 225, 256, 256, 262, 262, 275, 275, 281, 281, 315, 315, 326, 326, 348, 348, 370, 370, 386, 386, 388, 388, 414, 414, 429, 429, 574, 574, 586, 586, 589, 589, 607, 607, 706, 706, 733, 733]}, "(0, 0, ζ)": {"ζ = 0": [0, 0, 0, 80, 99, 101, 105, 106, 114, 114, 120, 125, 128, 135, 143, 147, 148, 151, 153, 168, 171, 200, 234, 240, 242, 252, 257, 260, 268, 277, 284, 284, 292, 300, 322, 338, 344, 351, 366, 371, 384, 391, 395, 397, 401, 402, 425, 430, 564, 570, 579, 581, 582, 596, 598, 625, 670, 677, 720, 751], "ζ = 1/4*": [29, 32, 61, 75, 83, 99, 106, 108, 109, 120, 122, 123, 128, 138, 141, 144, 153, 153, 159, 171, 172, 193, 224, 233, 246, 252, 259, 260, 272, 278, 283, 287, 289, 301, 323, 333, 345, 350, 365, 369, 386, 391, 396, 399, 402, 408, 421, 428, 565, 569, 581, 582, 583, 597, 597, 610, 685, 687, 725, 748], "ζ = 1/2": [56, 56, 60, 60, 98, 98, 108, 108, 111, 111, 124, 124, 130, 130, 142, 142, 155, 155, 168, 168, 181, 181, 222, 222, 251, 251, 260, 260, 278, 278, 284, 284, 296, 296, 327, 327, 347, 347, 366, 366, 390, 390, 398, 398, 412, 412, 420, 420, 567, 567, 582, 582, 590, 590, 599, 599, 695, 695, 739, 739]}}, "density_of_states": {"bin_width_cm-1": 40, "percent_of_modes": [0, 4, 15, 12, 6, 3, 10, 7, 7, 10, 7, 0, 0, 0, 11, 3, 0, 3, 3]}, "mean_frequency_cm-1": 313, "mean_frequency_by_element_cm-1": {"Sr": 124, "Ca": 260, "Ir": 202, "O": 403}, "debye_temperature_of_the_mean_frequency_K": 601, "widest_gap_cm-1": 130, "branch_groups": [{"branches": 22, "range_cm-1": [0, 200], "kinetic_energy_percent": {"Sr": 51, "O": 27, "Ir": 20}}, {"branches": 26, "range_cm-1": [219, 434], "kinetic_energy_percent": {"O": 72, "Ca": 20}}, {"branches": 8, "range_cm-1": [564, 625], "kinetic_energy_percent": {"O": 95}}, {"branches": 4, "range_cm-1": [666, 751], "kinetic_energy_percent": {"O": 96}}], "zero_point_energy_meV_per_atom": 58.2, "vibrational_free_energy_meV_per_atom": {"50 K": 58, "100 K": 56, "200 K": 44, "298 K": 25, "600 K": -73, "1000 K": -259}, "vibrational_entropy_J_per_K_mol_atoms": {"50 K": 1.8, "100 K": 6.4, "200 K": 15.5, "298 K": 22.8, "600 K": 38.2, "1000 K": 50.5}, "isochoric_heat_capacity_J_per_K_mol_atoms": {"50 K": 4.0, "100 K": 9.6, "200 K": 16.6, "298 K": 20.1, "600 K": 23.5, "1000 K": 24.4}, "isochoric_specific_heat_at_298_K_J_per_g_K": 0.399, "mean_on_site_force_constant_N_per_m": {"Sr": 97, "Ca": 173, "Ir": 742, "O": 184}, "rms_displacement_along_one_axis_at_298_K_Å": {"Sr": 0.09, "Ca": 0.072, "Ir": 0.057, "O": 0.093}, "rms_displacement_along_one_axis_at_0_K_Å": {"Sr": 0.042, "Ca": 0.043, "Ir": 0.026, "O": 0.059}, "rms_displacement_by_axis_at_298_K_Å": {"Sr": {"a": 0.09, "b": 0.09, "c": 0.09}, "Ca": {"a": 0.072, "b": 0.071, "c": 0.073}, "Ir": {"a": 0.056, "b": 0.056, "c": 0.057}, "O": {"a": 0.092, "b": 0.093, "c": 0.094}}}, "ground_state": {"method": "r²SCAN", "program": "dft", "energy_above_hull_meV_per_atom": 0, "magnetic_order": "antiferromagnetic"}, "notes_on_the_results": {"notes": ["The optical frequencies at Γ are without the shift of the longitudinal modes, which takes none above the highest.", "The zone's boundary is listed only where a wave doubles the cell. The softest mode there has 38% of its kinetic energy on Sr, 35% on Ir and 19% on O, and moves the atoms mostly along a.", "The forces are those of its calculated antiferromagnetic order at 0 K.", "The remaining notes are on the crystal's structure and ground state.", "Without a U, the gap in r²SCAN of a compound with moments on an open d shell can be several times too narrow."]}, "run_times": {"this_property": ["r²SCAN single point, 145 runs (spin-polarised): from 35 s (20 atoms, 192 k-points) to 2.9 min (40 atoms, 96 k-points) on 16 vCPUs (AMD EPYC), summing to 4.2 h.", "PBEsol+U single point, 8 runs (20 atoms, spin-polarised): from 12 s (24 k-points, light settings) to 26 s (36 k-points) on 4 vCPUs (AMD EPYC), summing to 2.8 min.", "PBEsol+U single point, 2 runs (20 atoms, spin-polarised): 21 s (150 k-points) and 26 s (192 k-points) on 16 vCPUs (AMD EPYC).", "PBEsol+U search for the lowest filling of the orbitals, 2 runs (20 atoms, spin-polarised, light settings): 9 s (8 k-points) and 9 s (12 k-points) on 4 vCPUs (AMD EPYC).", "PBEsol+U relaxation (20 atoms, 72 k-points, spin-polarised, 5 steps): 21 s on 16 vCPUs (AMD EPYC).", "PBEsol+U single point with band energies, 3 runs (20 atoms, 150 k-points, spin-polarised): from 22 s (bands at 15 k-points) to 53 s (bands at 260 k-points) on 16 vCPUs (AMD EPYC), summing to 1.7 min.", "PBEsol+U DFPT permittivity and Born charges with their ground state (20 atoms, 150 k-points, 600-point k-mesh for the field's response in a reduced basis, spin-polarised): 4.1 min on 32 vCPUs (AMD EPYC).", "phonopy, phonon spectrum and thermal properties from given force constants (20 atoms): 6 s on 4 vCPUs (AMD EPYC).", "phonopy, phonon density of states from given force constants (20 atoms): 3 s on 4 vCPUs (AMD EPYC).", "phonopy, phonon dispersion from given force constants (20 atoms): 2 s on 4 vCPUs (AMD EPYC).", "Together these used 70 vCPU-hours."]}}